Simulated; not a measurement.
{"formula": "CeGdSbI2", "space_group": "P3m1", "property": "magnetic ground state among collinear orders", "method": {"name": "r²SCAN+rVV10", "program": "dft", "known_error": "On compounds of Ce, Yb and the actinides in our tests, it told rightly whether a magnet has a net moment or is an antiferromagnet in 29 of 41, and gave moments to 30 of 43 that have no magnetic order."}, "notes": ["The moments are spins alone, and a site's is that within a sphere whose radius is about 0.4 of its atom's shortest bond.", "The values with spin–orbit coupling rest on a further run, with no atom moved and the spins started along c. All the others leave it out. A small change in Ce's spin doesn't show that the coupling matters little.", "r²SCAN leaves the 4f electron of trivalent Ce at the Fermi level, which can make an insulator a metal. A partly filled 4f shell has several states in r²SCAN, and a calculation can end in one that is up to 0.1 eV per atom above the lowest.", "Without a U, r²SCAN+rVV10 can turn an insulating oxide or halide with moments into a metal.", "r²SCAN+rVV10 can give a metal moments that are too large, or that the real one lacks, and can choose the wrong order.", "The moment on Ce is the spin alone, without the orbital moment, which opposes the spin and is usually larger."], "caution": "Some of these results are doubtful; see the notes after them.", "values": {"magnetic_order": "antiferromagnetic", "kind_of_order_is_decided_in_this_method": true, "net_moment_μB_per_formula_unit": 0.0, "site_moments_μB": {"Ce": [1.09, -1.09], "Gd": [7.1, -7.1]}, "with_spin_orbit": {"sizes_of_spin_moments_μB": {"Ce": 1.08, "Gd": 7.08}}, "without_it_on_the_same_k_points": {"sizes_of_spin_moments_μB": {"Ce": 1.07, "Gd": 7.1}}, "list_of_orders_from_another_structure_or_filling": [{"order": "the ground state's order (spins opposed in 2/3 of the Ce–Gd pairs at 4.34 Å and 1/3 at 7.79 Å)", "energy_meV_per_magnetic_atom": -77}, {"order": "spins opposed in 2/3 of the Ce–Gd pairs at 4.34 Å and 2/3 at 7.79 Å", "energy_meV_per_magnetic_atom": -77}, {"order": "spins opposed in 1/3 of the Ce–Gd pairs at 4.34 Å and 2/3 at 7.79 Å", "energy_meV_per_magnetic_atom": -71}, {"order": "spins opposed in 1/3 of the Ce–Gd pairs at 4.34 Å and 1/3 at 7.79 Å", "energy_meV_per_magnetic_atom": -70}, {"order": "parallel spins", "energy_meV_per_magnetic_atom": 0}, {"order": "spins opposed in all of the Ce–Gd pairs at 4.34 Å and none at 7.79 Å", "energy_meV_per_magnetic_atom": 3.4}, {"order": "Ce opposed to Gd (spins opposed in all of the Ce–Gd pairs at 4.34 Å and all at 7.79 Å)", "energy_meV_per_magnetic_atom": 70}]}, "structure": {"cell": {"a": 4.422, "c": 10.857}, "sites": [["Ce", "1a", 0, 0, 0], ["Gd", "1b", "1/3", "2/3", 0.3227], ["Sb", "1c", "2/3", "1/3", 0.1683], ["I", "1a", 0, 0, 0.4995], ["I", "1b", "1/3", "2/3", 0.8129]], "relaxed_in": "r²SCAN+rVV10", "starting_structure": "a calculated one from the Open Quantum Materials Database"}, "ground_state": {"method": "r²SCAN+rVV10", "program": "dft", "energy_above_hull_meV_per_atom": 2}, "notes_on_the_results": {"notes": ["By their coarse meshes of k-points, the list's energies can be several meV off.", "Spins are opposed in 2/3 of the Ce–Gd pairs at 4.33 Å and in 2/3 of the Ce–Ce pairs at 4.42 Å. The spins form (101) layers 1.2 to 2.4 Å apart, two up and two down.", "This is the lowest state found from eight collinear starts. The list's distances and energies, per Ce or Gd atom, are from rougher runs with fewer k-points, on the structure to which parallel spins first relaxed. With the two compared states relaxed and with the full k-points, this state lies 12.9 meV per Ce or Gd atom below parallel spins. The list leaves out further states, from +0.3 up.", "Parallel spins gain 62 meV per Ce or Gd atom by a distortion that changes the crystal's symmetry, to which an opposed order led, and the comparison allows for that. Much of that gain may come from another filling of the f orbitals, and not from the atoms' moves.", "The list is from before parallel spins gained 62 meV per Ce or Gd atom, so its differences hold much of that gain, and aren't couplings of the spins."]}}